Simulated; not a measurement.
{"formula": "Cr5Al", "space_group": "Cmmm", "property": "magnetic ordering temperature, exchange couplings and magnons", "method": {"name": "r²SCAN linear response, with a classical Monte Carlo", "program": "The DFT code and UppASD 6.0.2"}, "notes": ["The spins are turned slightly, with all the electrons free to relax, and the energy is mapped on E = −Σ J e·e over pairs of unit vectors, so a positive J favours parallel spins.", "The Curie–Weiss temperature is much rougher than an ordering temperature, and can have the wrong sign where couplings compete.", "A coupling's neighbours are the number of such pairs that an atom of its first site has, on average.", "With the same couplings, quantum spins S would have mean-field and Curie–Weiss temperatures (S + 1)/S times as large as these classical ones.", "An element's sites are numbered as they come in the structure.", "The remaining notes are on the crystal's structure and ground state.", "r²SCAN puts the magnetic metals Cr, Fe and Co too low in energy beside many of their compounds, so one that has been made can seem unstable, most of all where that element is among its competing phases.", "r²SCAN can choose the wrong magnetic order, or give one to a crystal that really has none."], "caution": "Some of these results are doubtful; see the notes after them.", "values": {"neel_temperature_K": 3250, "mean_field_temperature_K": 4490, "curie_weiss_temperature_K": -4950, "model_keeps_the_order": true, "magnon_bandwidth_meV": 964, "fastest_magnon_speed_km_per_s": 190, "mean_spins_with_what_they_induce_μB": {"Cr1": 2.68, "Cr2": 2.66, "Cr3": 2.63}, "chief_couplings": [{"pair": "Cr3–Cr3", "distance_Å": 2.5, "neighbours": 2, "spins": "opposed", "J_meV": -216.5}, {"pair": "Cr1–Cr2", "distance_Å": 2.56, "neighbours": 4, "spins": "opposed", "J_meV": -186.9}, {"pair": "Cr2–Cr3", "distance_Å": 2.59, "neighbours": 4, "spins": "opposed", "J_meV": -171.7}, {"pair": "Cr2–Cr3", "distance_Å": 2.97, "neighbours": 2, "spins": "parallel", "J_meV": -11.9}, {"pair": "Cr2–Cr3", "distance_Å": 4.22, "neighbours": 4, "spins": "parallel", "J_meV": -11.0}, {"pair": "Cr2–Cr2", "distance_Å": 2.64, "neighbours": 2, "spins": "opposed", "J_meV": -150.3}, {"pair": "Cr1–Cr1", "distance_Å": 2.99, "neighbours": 2, "spins": "parallel", "J_meV": 2.4}, {"pair": "Cr1–Cr1", "distance_Å": 4.22, "neighbours": 2, "spins": "parallel", "J_meV": 34.4}, {"pair": "Cr1–Cr3", "distance_Å": 4.25, "neighbours": 8, "spins": "parallel", "J_meV": 7.7}]}, "structure": {"cell": {"a": 2.994, "b": 12.637, "c": 4.218}, "sites": [["Cr", "2a", 0, 0, 0], ["Cr", "4i", 0, 0.3359, 0], ["Cr", "4j", 0, 0.1707, 0.5], ["Al", "2c", 0.5, 0, 0.5]], "relaxed_in": "r²SCAN", "starting_structure": "a calculated one from the Alexandria database"}, "ground_state": {"method": "r²SCAN", "program": "dft", "energy_above_hull_meV_per_atom": 16, "magnetic_order": "antiferromagnetic"}, "notes_on_the_results": {"notes": ["Its ordering temperature is far above any that has been measured, so it is probably much too high.", "In this calculation it is an insulator, with a gap of 0.46 eV. That is judged on a k-mesh, between whose points so narrow a gap may close.", "All of one atom's couplings add up to: Cr1 +935, Cr2 +1290, Cr3 +1120 meV. In such a sum each counts as positive where it favours this order. The model fades them out between 7 and 14 Å, and each sum is of the faded ones, though the chief couplings are given whole. In the model, parallel spins lie 1220 meV per spin above this order, with the structure held.", "In the model this order is stable against every small turn, so no spiral, canting or other order lies lower.", "The magnons are from linear spin-wave theory without anisotropy. The highest magnons lie above this calculation's gap of about 0.46 eV, though the theory assumes that they lie far below the electrons' own excitations. So their bandwidth may be far too high.", "The response is on a k-mesh of 200 points, with a smearing of 0.05 eV.", "For Cr, Mn, Fe and Ni, r²SCAN's couplings are usually too strong (judging by Alaei et al., arXiv:2504.15764). Classical spins order too low, which partly hides that in the temperature.", "The remaining notes are on the crystal's structure and ground state.", "Calculated moments can open a gap as narrow as this crystal's in one that is really a metal, as r²SCAN's do in TaSe₂, though a real gap may also be wider."]}, "run_times": {"this_property": ["r²SCAN single point (12 atoms, 112 k-points, spin-polarised, light settings): 18 s on 4 vCPUs (Intel Xeon).", "r²SCAN single point with exchange couplings (12 atoms, 200 k-points, spin-polarised): 1.9 min on 16 vCPUs (AMD EPYC).", "UppASD, classical Heisenberg Monte Carlo temperature scan with the model's ground state and spin waves (10 spins and 3,664 couplings per cell, supercells of some thousands of spins): 9.5 min on 2 vCPUs (AMD EPYC).", "Together these used 50 vCPU-minutes."]}}